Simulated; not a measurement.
{"formula": "BaPtBi3", "space_group": "Pmn2_1", "property": "optical response and colour of a metal", "method": {"name": "r²SCAN+rVV10", "program": "dft", "known_error": "In our tests on 21 metals, its reflectance near 633 nm missed the measured one by 4 percentage points in the median, but by 19 to 28 in copper, TiN and AuAl₂, and in an earlier test by 38 in VN."}, "notes": ["The spectrum is that of independent particles, without local fields or spin–orbit coupling. The free electrons' damping isn't calculated, but taken as 0.1 eV. The transitions between bands are smeared by 0.1 eV, and their lifetimes, which would smooth peaks and dips, are left out.", "A reflectance is a flat surface's at normal incidence, and the colour is that of its mirror reflection in daylight. They and ε are means over polarisations. The film is free-standing and has that mean ε, and the sunlight is AM1.5G. The sphere is far smaller than the wavelength, and a value for a range is a mean over photon energy.", "The lowest plasmon is taken as the first energy at which ε₁ rises through zero with an ε₂ under 2, or under 5 if that zero is sharp. The strongest peak of energy loss can lie far higher. Over 8 eV ε₁ often grazes zero, so the plasmon can be many eV wide, and another zero could have counted. Its energy hasn't been tested against measurement."], "structure": {"cell": {"a": 7.081, "b": 6.582, "c": 6.608}, "sites": [["Ba", "2a", 0, 0.1622, 0], ["Pt", "2a", 0, 0.6048, 0.2641], ["Bi", "2a", 0, 0.8867, 0.5615], ["Bi", "4b", 0.2403, 0.3236, 0.4625]], "relaxed_in": "r²SCAN+rVV10", "starting_structure": "a calculated one from the Alexandria database"}, "values": {"unscreened_plasma_energy_of_free_electrons_eV": 3.43, "least_unscreened_plasma_energy_over_polarisations_eV": 3.17, "polarisation_of_plasmon_and_onset": "along c", "lowest_plasmon_eV": 10.48, "interband_onset_eV": null, "reflectance_percent": {"450 nm": 51, "550 nm": 51, "633 nm": 51, "650 nm": 51}, "permittivity_at_633_nm": {"ε1": 0.36, "ε2": 18}, "interband_ε2": {"0.5 eV": 64, "0.75 eV": 37, "1 eV": 29, "1.25 eV": 25, "1.5 eV": 24, "2 eV": 18, "3 eV": 13, "5 eV": 7.3}, "colour_CIELAB": {"L*": 76, "a*": 1, "b*": 0, "C*": 1}, "sunlight_absorbed_by_an_opaque_piece_percent": 43, "daylight_through_a_10_nm_film_percent": 26, "width_of_hyperbolic_range_eV": 0.0, "absorption_of_a_small_sphere_in_water_um2_per_um3": {"400 to 700 nm": 16, "700 to 1350 nm": 6.0}, "mean_interband_ε2_from_800_to_2500_nm": 33}, "ground_state": {"method": "r²SCAN+rVV10", "program": "dft", "energy_above_hull_meV_per_atom": 76, "magnetic_order": "none"}, "notes_on_the_results": {"notes": ["The free electrons' plasma energy is 3.43 eV (3.2 along a, 3.3 along b and 3.8 along c). The plasmon is given for light polarised along c, where the crystal conducts best. That polarisation's ε₁ first rises through zero at 1.88 eV, but with an ε₂ of 15 that is too damped to count as a plasmon. The lowest zero that is sharp, or has little loss, is the plasmon at 10.48 eV.", "For light polarised along c, the ε₂ of the transitions between bands is already over 1 at 0.3 eV, the lowest energy that is looked at, so no onset is given. A clear window, in which it stays under 1 just above the plasmon, is looked for only where the plasmon lies under 5 eV.", "At 633 nm, depending on the polarisation, it reflects 56% along a, 49% along b and 49% along c, a contrast of 7 points.", "The absorption of a small sphere of it in water has no strong, clear peak between 0.5 and 5 eV, but rises to 71 μm² per μm³ by 5 eV. The sphere's plasmon needs ε₁ near −3.5 and a small ε₂.", "From 2.01 eV to 3.33 eV, ε₁ is negative for one polarisation and positive for another, and that is the widest of several such stretches. But to count as hyperbolic it has to be larger in size than ε₂ in both, and no such range is 0.05 eV wide. Within that stretch it comes nearest at 3.00 eV, where ε is −5.0 + 11i along a, −1.9 + 14i along b and 3.3 + 13i along c."]}, "run_times": {"this_property": ["r²SCAN+rVV10 single point with independent-particle optics (10 atoms, 200 k-points, 100-point k-mesh for the optics, 177 bands, k·p interpolation between the k-points): 3.0 min on 4 vCPUs (AMD EPYC)."]}}